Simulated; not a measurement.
{"formula": "Pd4SnSi3", "space_group": "Pm", "property": "band gap", "method": {"name": "HSE06, without phonons or spin–orbit coupling", "program": "dft", "known_error": "In our tests HSE06 closed several narrow gaps, of up to 0.3 eV, and an optical one of 0.75 eV. A zero can also be false where the real crystal has a lower symmetry."}, "notes": ["The remaining notes are on the crystal's structure and ground state.", "r²SCAN puts grey tin, the reference for Sn, about 0.1 eV per atom too far below white tin, the metal (against the real difference in Mehl et al., arXiv:2010.07168). So a metal's formation energy can be about 0.1 eV too high for each Sn atom, as our fit to measured intermetallics also finds, with a wide scatter. That changes its energy above the hull only where elemental Sn is a competing phase."], "values": {"band_gap_eV": 0.0, "band_gap_with_spin_orbit_eV": null}, "structure": {"cell": {"a": 5.751, "b": 3.552, "c": 6.268, "beta": 90.15}, "sites": [["Pd", "1a", 0, 0, 0], ["Pd", "1a", 0.4848, 0, 0.9009], ["Pd", "1b", 0.0099, 0.5, 0.4087], ["Pd", "1b", 0.4728, 0.5, 0.5473], ["Sn", "1a", 0.6705, 0, 0.2944], ["Si", "1a", 0.1703, 0, 0.6372], ["Si", "1b", 0.2986, 0.5, 0.1243], ["Si", "1b", 0.8065, 0.5, 0.7831]], "relaxed_in": "r²SCAN", "starting_structure": "a calculated one from the Open Quantum Materials Database"}, "ground_state": {"method": "r²SCAN", "program": "dft", "energy_above_hull_meV_per_atom": 48, "band_gap_eV": 0.0, "band_gap_with_spin_orbit_eV": 0.0, "magnetic_order": "none"}, "notes_on_the_results": {"notes": ["HSE06 with spin–orbit coupling wasn't run, since so plain a metal would have no gap with it either."]}, "run_times": {"this_property": ["HSE06 single point with band energies (8 atoms, 128 k-points, bands at 8 k-points): 33 s on 16 vCPUs (AMD EPYC)."]}}